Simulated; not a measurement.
{"formula": "Mn2Ni3Pt2", "space_group": "C2/m", "property": "relaxed structure and formation energy", "method": {"name": "r²SCAN", "program": "dft", "known_error": "On magnetic metals in our tests, it missed measured formation enthalpies by 0.08 eV per atom and volumes by 2% on average. Its competing phases and elements may have used any of our builds. Put on one zero, their energies agreed within 0.13 meV per atom in nine of ten, but about one magnetic run in fifty ended in another state."}, "notes": ["A learned potential took the relaxation's first steps, and DFT finished it. No distortion of lower symmetry was looked for, except any that an order of spins or orbitals brings, so the crystal may be unstable against one.", "The values with spin–orbit coupling rest on a further run, with no atom moved and the spins started along c. All the others leave it out.", "The hull is built from a list of measured and predicted phases of these elements, in the same method. Most of those were relaxed by a learned potential and then loosely by DFT, which in a few left the potential's cell as it was.", "In our tests the cohesive energies of 22 transition metals missed by 0.4 eV per atom on average, and a compound carries its elements' errors in proportion.", "The states at the Fermi level are averaged over about 0.1 eV.", "A label such as Ni1 counts that element's sites, in the structure's order.", "The formation energy is relative to antiferromagnetic δ-Mn (lower in r²SCAN than its usual form), ferromagnetic fcc Ni and fcc Pt.", "Our list of phases has no other structure of this formula, so none was compared.", "r²SCAN can give a metal moments that are too large, or that the real one lacks, and can choose the wrong order."], "values": {"formation_energy_eV_per_atom": -0.331, "energy_above_hull_meV_per_atom": 103, "cohesive_energy_eV_per_atom": 4.87, "band_gap_eV": 0.0, "states_at_fermi_level_per_eV_per_atom": 0.73, "unenhanced_sommerfeld_coefficient_mJ_per_K2_per_mol_of_atoms": 1.73, "density_g_per_cm3": 12.44, "volume_Å3_per_atom": 12.9, "magnetic_order": "antiferromagnetic", "kind_of_order_is_decided_in_this_method": true, "net_moment_μB_per_formula_unit": 0.0, "formation_energy_with_spin_orbit_eV_per_atom": -0.325, "band_gap_with_spin_orbit_eV": 0.0, "states_at_fermi_level_with_spin_orbit_per_eV_per_atom": 0.79, "dimensions_of_bonding": 3, "is_polar": false, "nearest_neighbours_Å": {"Ni–Ni": 2.55, "Mn–Pt": 2.59, "Mn–Ni": 2.6}, "neighbours": {"Mn": "4 Pt (1 at 2.59, 2 at 2.61 and 1 at 2.64 Å), 6 Ni (4 at 2.60, 1 at 2.63 and 1 at 2.70 Å) and 2 Mn at 2.73 Å [cuboctahedron]", "Ni1": "6 Mn (4 at 2.60 and 2 at 2.70 Å), 4 Pt at 2.63 Å and 2 Ni at 2.65 Å [cuboctahedron]", "Ni2": "4 Ni (1 at 2.55, 1 at 2.65 and 2 at 2.67 Å), 3 Mn (2 at 2.60 and 1 at 2.63 Å) and 5 Pt (2 at 2.62, 2 at 2.63 and 1 at 2.65 Å) [cuboctahedron]", "Pt": "4 Mn (1 at 2.59, 2 at 2.61 and 1 at 2.64 Å), 7 Ni (2 at 2.62, 4 at 2.63 and 1 at 2.65 Å) and 1 Pt at 2.73 Å [cuboctahedron]"}, "lowest_mixture_of_other_formulas": [{"formula": "MnPt", "space_group": "P4/mmm", "share_of_atoms": 0.571, "formation_energy_eV_per_atom": -0.76, "structure_is_from": "the Materials Project"}, {"formula": "Ni", "share_of_atoms": 0.429}], "energy_above_that_mixture_meV_per_atom": 103}, "structure": {"cell": {"a": 8.312, "b": 3.697, "c": 5.936, "beta": 98.2}, "sites": [["Mn", "4i", 0.2921, 0, 0.8493], ["Ni", "2a", 0, 0, 0], ["Ni", "4i", 0.1381, 0, 0.4304], ["Pt", "4i", 0.4232, 0, 0.281]], "relaxed_in": "r²SCAN", "before_relaxation": {"source": "a calculated one from the Alexandria database", "space_group": "C2/m", "cell": {"a": 8.342, "b": 3.758, "c": 5.973, "beta": 99.43}, "sites": [["Mn", "4i", 0.2952, 0, 0.8454], ["Ni", "2a", 0, 0, 0], ["Ni", "4i", 0.1388, 0, 0.4304], ["Pt", "4i", 0.4183, 0, 0.2801]]}}, "run_times": {"relaxation_and_ground_state": ["The learned potential PET-OMat, first guess at the structure, which DFT may not use (7 atoms): 6 s on 4 vCPUs (AMD EPYC).", "r²SCAN single point (7 atoms, 108 k-points, spin-polarised): 11 s on 4 vCPUs (AMD EPYC).", "r²SCAN single point, 19 runs (spin-polarised): from 11 s to 2.4 min (both of those: 14 atoms, 288 k-points, light settings) on 16 vCPUs, summing to 9.2 min.", "r²SCAN relaxation, 4 runs (spin-polarised, 6 steps): from 23 s (7 atoms, 480 k-points) to 28 s (14 atoms, 200 k-points) on 16 vCPUs (AMD EPYC), summing to 1.7 min.", "r²SCAN single point with band energies (14 atoms, 648 k-points, bands at 351 k-points, spin-polarised): 62 s on 16 vCPUs (AMD EPYC).", "r²SCAN single point with density of states (14 atoms, 108 k-points, 864-point k-mesh for the density of states, spin-polarised): 28 s on 16 vCPUs (AMD EPYC).", "r²SCAN+SOC single point with density of states (14 atoms, 108 k-points, 864-point k-mesh for the density of states): 96 s on 16 vCPUs (AMD EPYC).", "Together these used 3.7 vCPU-hours."]}}